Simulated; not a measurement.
{"material": "perovskite LaAlO₃, as a (001) film at +1% biaxial strain", "wanted": "its permittivity, soft modes and gap, as a capacitor's dielectric", "series": ["perovskite LaAlO₃, as a (001) film under biaxial strain: the strain changes", "perovskite LaMO₃, as a (001) film at +1% biaxial strain: M changes"], "method": "Plane-wave PAW DFT in VASP 6.6.1 (a patched build, r10), at 0 K and without spin, in a neutral periodic cell, La₄Al₄O₁₂. It has a cutoff of 600 eV, mostly the GW potentials, a correction for Pulay stress, and 16 k-points, moved a quarter of a step off Γ. The learned potential PET-MAD searched for distortions from 34 shaken starts, in 2 orientations, and PBEsol relaxed its lowest 3 minima and went on from the lowest. Each functional relaxed the atoms and the lattice itself, and went on downhill wherever a vibration at Γ was unstable, alone or with a strain, whose stiffness was taken from the learned potential. So only distortions with this cell's period were tried. The film is a bulk cell with no surfaces, which can stretch and shear out of its plane. Its strain is counted from the stress-free cell's lattice in the same functional, made cubic at its own volume, and is positive in tension. Force constants are by central differences: along all 57 directions in PBEsol, and along the soft and polar ones (8 in r²SCAN+rVV10 and 8 in the LDA) in the others, with PBEsol's between the rest. Optical permittivities and Born charges are by perturbation theory, which VASP doesn't have for meta-GGAs. So each permittivity that is labelled r²SCAN+rVV10 has that functional's structure and forces, but PBEsol's optical part and Born charges on that structure. For fields of 1 MV/cm, the atoms are relaxed at fixed strain under the field's forces on their zero-field Born charges, with the symmetry that the field leaves. Gaps are on a finer mesh through Γ. A hybrid's is for the r²SCAN+rVV10 structure, as PBEsol's gap there plus the hybrid's change from it on a coarse mesh. The dielectric-dependent hybrid is PBE0 with its share of exact exchange set to 1 over PBEsol's mean optical permittivity there.", "definitions": "Permittivities are relative and at fixed strain, for one domain with classical ions at 0 K, and have no part from moving walls, hopping defects or carriers. a, b and c are the conventional axes of the ideal perovskite structure, as this cell deforms them. Where it shears them, values along a, b and c are along the three perpendicular directions that lie nearest to them. A mean is a third of the trace. A numerical range is for every force constant being 0.1 eV/Å² stiffer or softer, and a permittivity is given as over a value where a direction that carries a dipole is too flat to resolve. The permittivity between two fields is the change in electric displacement over the change in field, each applied to the relaxed cell. An axis's soft mode is the lowest transverse vibration that gives at least a tenth of the ions' permittivity along it, or else the one that gives most. Where several give about a tenth, a slight change in the forces can change which that is. Even with no strain, a film's plane can split equal vibrations, and so their share. A negative frequency is an imaginary one. A polar distortion is one that allows a polarisation which the ions on their ideal sites wouldn't, and may be only a dopant's off-centring. Shifts are from the nearest ideal sites, less the anions' mean shift. Their polarisation has no part from the electrons, and includes that of the atoms that move around a dopant or vacancy, which isn't ferroelectricity. Space groups hold within 0.012 Å, and coordinations are Hoppe's effective ones. A cell's framework is the bonds of the cations on Al's sites, up to 1.3 times each one's mean length. The cell counts as its phase while it keeps most of the ideal framework's bonds, gains few others, and keeps roughly its shape, so it may be tilted, distorted, or rebuilt around a dopant.", "known_errors": ["Against measurements, where the first method is judged by marks that were set beforehand. In these checks alone, a cell with any polar distortion counts as having a 1/ε of 0, since none of the measured crystals is ferroelectric.", "1/ε of zirconates, hafnates, scandates and like perovskites at room temperature, in r²SCAN+rVV10, PBEsol and the LDA: 22 values are off by a mean 10%, 13% and 11%, or with signs −2.5%, −8% and −2.3% (mark 20%). That passes.", "1/ε between undoped oxides or their axes, in r²SCAN+rVV10, PBEsol and the LDA: 20 changes are off by 23%, 24% and 26% of their mean size (mark 50%); the sign is right in 20, 20 and 20 of 20 (mark 80%). That passes. Scored again afterwards, with each polar cell's own permittivity: 20 changes are off by 24%, 26% and 26% of their mean size; the sign is right in 20, 19 and 20 of 20.", "Anatase's soft mode under strain, with no measurement on strained rutile, in r²SCAN+rVV10, PBEsol and the LDA: 3 changes are off by 113%, 121% and 62% of their mean size (mark 50%); the sign is right in 3, 3 and 3 of 3 (mark 100%). That misses.", "The permittivity in a field has no check against measurements for such oxides.", "Undoped oxides' soft modes at room temperature, in r²SCAN+rVV10, PBEsol and the LDA: 11 values are off by a mean 17%, 27% and 15%, or with signs −14%, −27% and −9% (mark 15%). That misses.", "Lattice constants from rutile to RuO₂, IrO₂ and SnO₂, in r²SCAN+rVV10, PBEsol and the LDA: 6 changes are off by 10%, 17% and 16% of their mean size (mark 20%); the sign is right in 6, 6 and 6 of 6 (mark 100%). That passes.", "Undoped oxides' lattice constants at room temperature, in r²SCAN+rVV10, PBEsol and the LDA: 12 values are off by a mean 0.2%, 0.3% and 1.2%, or with signs −0.2%, −0.3% and −1.2% (mark 0.5%). That passes.", "Undoped oxides' optical permittivity, which for the first method is PBEsol's on its structure, in r²SCAN+rVV10, PBEsol and the LDA: 7 values are off by a mean 15%, 16% and 15%, or with signs 15%, 16% and 15% (mark 10%). That misses.", "Undoped oxides' gaps, mostly optical ones, in HSE06, the dielectric-dependent hybrid, r²SCAN+rVV10, PBEsol and the LDA: 18 values are off by a mean 8%, 6%, 29%, 42% and 40%, or with signs −2.6%, 3.0%, −29%, −42% and −40% (mark 10%); 11 changes are off by 38%, 20%, 38%, 48% and 43% of their mean size (mark 50%); the sign is right in 10, 11, 10, 9 and 10 of 11 (mark 80%). That passes.", "A ferroelectric cell's permittivity is that of one frozen domain. So a dopant or strain that makes it more polar can lower it here, and yet raise it at room temperature, by bringing the Curie point nearer. No such permittivity has a check against measurements.", "A finer k-mesh moved a soft mode's force constant by up to 0.1 eV/Å² in rutile, anatase and SrTiO₃, which is about 3% of a permittivity of 100, and 30% of one of 1,000. Equivalent axes can differ by as much. Four cases were repeated whole on finer meshes, which moved their gaps by under 1%.", "In the first 63 repeats in Quantum ESPRESSO, with other potentials, PBEsol's 1/ε differed by a median 3%. Soft crystals differed more: KTaO₃'s permittivity was about 330 here and 2,500 there, and BaO's 109 and 75.", "The learned potential slightly favours polar forms. Of the first 135 cells that were searched again from another seed, two ended lower, by 1 and 4 meV per formula unit. "], "static_permittivity_normal_to_the_film": {"r²SCAN+rVV10": 24.9, "PBEsol": 25.4, "LDA": 24.2}, "static_permittivity_along_a_b_c": {"r²SCAN+rVV10": [28.7, 28.7, 24.9], "PBEsol": [29.5, 29.5, 25.4], "LDA": [27.6, 27.6, 24.2]}, "mean_static_permittivity": {"r²SCAN+rVV10": 27.4, "PBEsol": 28.1, "LDA": 26.5}, "principal_static_permittivities": {"r²SCAN+rVV10": [24.9, 26.7, 30.6], "PBEsol": [25.4, 26.2, 32.7], "LDA": [24.2, 25.1, 30.2]}, "optical_permittivity_along_a_b_c": {"PBEsol on the r²SCAN+rVV10 structure": [4.83, 4.83, 4.75], "PBEsol": [4.8, 4.8, 4.7], "LDA": [4.78, 4.78, 4.69]}, "normal to the film": {"static_permittivity's_numerical_range": {"r²SCAN+rVV10": [24.6, 25.2], "PBEsol": [25.1, 25.7], "LDA": [23.9, 24.5]}, "permittivity_between_fields_of_±1_MV_per_cm": {"r²SCAN+rVV10": 24.9, "PBEsol": 25.4, "LDA": 24.2}, "polarisation_gained_in_each_field_uC_per_cm2": {"r²SCAN+rVV10": [2.11, 2.11], "PBEsol": [2.16, 2.16], "LDA": [2.06, 2.06]}, "energy_stored_in_each_field_J_per_cm3": {"r²SCAN+rVV10": [1.06, 1.06], "PBEsol": [1.09, 1.09], "LDA": [1.03, 1.03]}}, "soft_mode_along_a_b_c_per_cm": {"r²SCAN+rVV10": [163, 163, 176], "PBEsol": [155, 155, 172], "LDA": [165, 165, 180]}, "its_share_of_the_ions'_permittivity": {"r²SCAN+rVV10": [0.44, 0.44, 0.79], "PBEsol": [0.47, 0.47, 0.79], "LDA": [0.45, 0.45, 0.78]}, "the_cell's_lowest_and_highest_optical_vibration_per_cm": {"PBEsol": [41, 741]}, "gap_eV": {"r²SCAN+rVV10": 4.06, "PBEsol": 3.62, "LDA": 3.61, "HSE06": 5.02, "dielectric-dependent hybrid": 5.4}, "dielectric-dependent_hybrid's_share_of_exact_exchange": 0.208, "space_group": {"r²SCAN+rVV10": "Imma", "PBEsol": "Imma", "LDA": "Imma"}, "a_b_c_A": {"r²SCAN+rVV10": [3.819, 3.819, 3.749], "PBEsol": [3.817, 3.817, 3.745], "LDA": [3.786, 3.786, 3.715]}, "angles_deg": {"r²SCAN+rVV10": [90.0, 90.0, 90.0], "PBEsol": [90.0, 90.0, 90.0], "LDA": [90.0, 90.0, 90.0]}, "volume_per_formula_unit_A3": {"r²SCAN+rVV10": 54.67, "PBEsol": 54.57, "LDA": 53.25}, "mean_polar_shift_of_Al_along_a_b_c_A": {"r²SCAN+rVV10": [0.0, 0.0, 0.0], "PBEsol": [0.0, 0.0, 0.0], "LDA": [0.0, 0.0, 0.0]}, "mean_angle_at_the_anions_that_join_octahedra_deg": {"r²SCAN+rVV10": 170.1, "PBEsol": 167.5, "LDA": 168.7}, "as_a_film": {"normal_along_a_b_c": [0.0, 0.0, 1.0], "mean_stress_in_the_plane_GPa": {"r²SCAN+rVV10": 3.4, "PBEsol": 3.1, "LDA": 3.3}, "energy_over_the_stress-free_cell_meV_per_formula_unit": {"r²SCAN+rVV10": 11.0, "PBEsol": 9.7, "LDA": 10.3}}, "what_explains_them_in_r²SCAN+rVV10": {"by_element": {"La": {"mean_bond_A": 2.654, "shortest_bond_A": 2.497, "coordination": 11.2, "largest_shift_A": 0.0, "mean_PBEsol_born_charge_along_a_b_c_e": [4.48, 4.48, 4.34]}, "Al": {"mean_bond_A": 1.904, "shortest_bond_A": 1.886, "coordination": 6.0, "largest_shift_A": 0.0, "mean_PBEsol_born_charge_along_a_b_c_e": [2.93, 2.93, 2.92]}, "O": {"largest_shift_A": 0.2, "mean_PBEsol_born_charge_along_a_b_c_e": [-2.47, -2.47, -2.42]}}, "framework's_bonds": {"ideal": 24, "lost": 0, "new": 0}, "valence_edge": {"over_the_mean_potential_at_the_oxygen_cores_eV": 121.91, "elements'_shares": {"O": 0.96}}, "conduction_edge": {"over_the_mean_potential_at_the_oxygen_cores_eV": 125.97, "elements'_shares": {"La": 0.88, "O": 0.12}}}, "changes": {"from": "perovskite LaAlO₃, as a (001) film at 0% biaxial strain", "1000 over the static permittivity normal to the film": {"r²SCAN+rVV10": 2.2, "PBEsol": 2.4, "LDA": 2.1, "methods_agree_on_the_sign": "yes"}, "1000 over the mean static permittivity": {"r²SCAN+rVV10": -1.5, "PBEsol": -1.6, "LDA": -1.5, "methods_agree_on_the_sign": "yes"}, "the permittivity between fields of ±1 MV/cm normal to the film": {"r²SCAN+rVV10": -1.4, "PBEsol": -1.6, "LDA": -1.4, "methods_agree_on_the_sign": "yes"}, "the gap, in eV": {"r²SCAN+rVV10": -0.25, "PBEsol": -0.14, "LDA": -0.14, "HSE06": -0.27, "dielectric-dependent hybrid": -0.26, "methods_agree_on_the_sign": "yes"}}, "r²SCAN+rVV10_structure": {"cell_A": [[3.819, 3.819, 0.0], [3.819, -3.819, 0.0], [0.0, 0.0, -7.498]], "fractional_positions": {"La": "0.0000 0.9999 0.5000; 0.0000 0.0001 0.0000; 0.5000 0.5001 0.5000; 0.5000 0.4999 0.0000", "Al": "0.0000 0.5000 0.7500; 0.0000 0.5000 0.2500; 0.5000 0.0000 0.7500; 0.5000 0.0000 0.2500", "O": "0.0000 0.4622 0.5000; 0.0000 0.5378 0.0000; 0.2500 0.2500 0.7692; 0.5000 0.0378 0.5000; 0.2500 0.2500 0.2308; 0.5000 0.9622 0.0000; 0.2500 0.7500 0.7308; 0.2500 0.7500 0.2692; 0.7500 0.2500 0.7692; 0.7500 0.7500 0.7308; 0.7500 0.2500 0.2308; 0.7500 0.7500 0.2692"}}, "run_times": ["a search with the learned potential PET-MAD, 2 runs (20 atoms): 71 to 97 s each on 16 vCPUs (AMD EPYC, Intel Xeon).", "PBEsol relaxation in VASP, 8 runs (20 atoms): 97 to 518 s each on 16 vCPUs (AMD EPYC, Intel Xeon).", "PBEsol forces on displaced atoms in VASP, 3 runs (20 atoms): 660 to 889 s each on 16 vCPUs (AMD EPYC, Intel Xeon).", "r²SCAN+rVV10 relaxation in VASP, 2 runs (20 atoms): 602 to 671 s each on 16 vCPUs (AMD EPYC).", "PBEsol permittivity and Born charges by perturbation theory in VASP, 3 runs (20 atoms): 450 to 805 s each on 16 vCPUs (AMD EPYC).", "r²SCAN+rVV10 forces on displaced atoms in VASP, 4 runs (20 atoms): 338 to 602 s each on 16 vCPUs (AMD EPYC, Intel Xeon).", "r²SCAN+rVV10 relaxation under constant forces in VASP (20 atoms): 386 s on 16 vCPUs (AMD EPYC).", "r²SCAN+rVV10 levels on a fine mesh in VASP (20 atoms): 276 s on 16 vCPUs (AMD EPYC).", "PBEsol relaxation under constant forces in VASP (20 atoms): 152 s on 16 vCPUs (Intel Xeon).", "PBEsol levels on a fine mesh in VASP, 3 runs (20 atoms): 100 to 175 s each on 16 vCPUs (AMD EPYC).", "LDA relaxation in VASP, 2 runs (20 atoms): 91 to 229 s each on 16 vCPUs (AMD EPYC, Intel Xeon).", "LDA forces on displaced atoms in VASP, 2 runs (20 atoms): 345 to 360 s each on 16 vCPUs (AMD EPYC).", "LDA permittivity and Born charges by perturbation theory in VASP (20 atoms): 329 s on 16 vCPUs (AMD EPYC).", "LDA relaxation under constant forces in VASP (20 atoms): 141 s on 16 vCPUs (AMD EPYC).", "LDA levels on a fine mesh in VASP (20 atoms): 113 s on 16 vCPUs (AMD EPYC).", "HSE06 single point in VASP, 2 runs (20 atoms): 225 to 255 s each on 32 vCPUs (AMD EPYC).", "dielectric-dependent hybrid single point in VASP (20 atoms): 270 s on 32 vCPUs (AMD EPYC)."]}